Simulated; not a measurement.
{"formula": "CuMnO2", "space_group": "C2/m", "property": "relaxed structure and ground state", "method": {"name": "PBE", "program": "dft", "in_general": "The crystal is relaxed with density functional theory in a plane-wave PAW code, using PBE, a GGA functional, with spin. DFT starts from a learned potential's guess (PET-MAD or PET-OMat) where that lies near the starting structure, and from the starting structure too where the guess goes far. A few collinear magnetic orders are tried wherever a moment survives, and the relaxation keeps the starting symmetry unless such an order lowers it. All this is at 0 K, for perfectly ordered crystals, without zero-point energy, spin–orbit coupling, a Hubbard U or long-range dispersion forces."}, "structure": {"cell": {"a": 5.71, "b": 2.882, "c": 5.917, "beta": 103.75}, "sites": [["Cu", "2a", 0, 0, 0], ["Mn", "2d", 0, 0.5, 0.5], ["O", "4i", 0.0901, 0, 0.3204]], "relaxed_in": "PBE", "starting_structure": "a calculated one from the Materials Project", "before_relaxation": {"space_group": "C2/m", "cell": {"a": 5.575, "b": 2.893, "c": 5.875, "beta": 103.97}, "sites": [["Cu", "2a", 0, 0, 0], ["Mn", "2d", 0, 0.5, 0.5], ["O", "4i", 0.095, 0, 0.32]]}}, "values": {"volume_Å3_per_atom": 11.82, "density_g_per_cm3": 5.28, "formation_energy_eV_per_atom": -1.206, "band_gap_eV": 0.67, "least_direct_gap_eV": 0.92, "magnetic_order": "antiferromagnetic", "net_spin_moment_μB_per_formula_unit": 0.0, "largest_atomic_spin_moment_μB": 3.11}, "notes_on_the_results": {"notes": ["Relaxed CuMnO₂: space group C2/m, 4 atoms in the primitive cell, 11.82 Å³ per atom, 5.28 g/cm³", "Neighbours: Cu has 2 O at 1.84 Å (180° apart) and 2 Cu at 2.88 Å. Mn has 6 O (4 at 1.93 and 2 at 2.33 Å) [MnO₆ octahedron, uneven bonds, angles 83 to 97°]. O has 1 Cu at 1.84 Å and 3 Mn (2 at 1.93 and 1 at 2.33 Å). The shortest Mn–Mn distance is 2.88 Å and Cu–Mn 3.29 Å.", "The strongest bonds, judged by their lengths, form a three-dimensional network, which would be layers without the Mn–O bonds of 2.33 Å or more.", "Formation energy: −1.206 eV per atom, from fcc Cu (space group Fm-3m), α-Mn (space group I-43m, taken as ferrimagnetic, unlike the real metal) and O₂ molecules.", "Magnetism: antiferromagnetic, with no net moment. Spins are opposed in all of the Mn–Mn pairs at 2.88 Å and in half at 3.20 Å. The spins form alternating (110) layers, 2.6 Å apart. The moments within atomic spheres, whose radii are about 0.4 of each atom's shortest bond and so grow with it, are Mn ±3.11, O ±0.04 μB.", "This is the lowest state found from nine collinear starts. On the structure relaxed from parallel spins, rougher runs with fewer k-points give the states these energies in meV per Mn, by the share of Mn–Mn pairs that are opposed: this order (all at 2.91 Å, half at 3.21 Å, all at 5.72 Å and none at 5.90 Å), −78; all at 2.91 Å, half at 3.21 Å, all at 5.72 Å and all at 5.90 Å, −77; all at 2.91 Å, half at 3.21 Å, none at 5.72 Å and none at 5.90 Å, −76; half at 2.91 Å, 1/4 at 3.21 Å, half at 5.72 Å and none at 5.90 Å, −41; parallel, 0. With each relaxed and with the full k-points, this state lies 83 meV per Mn below parallel spins. The list leaves out further states, from −28 up.", "This order strains the crystal by up to 0.3%, which is averaged out in the structure above.", "Band gap (PBE): 0.67 eV, indirect. The least direct gap is 0.92 eV. That is in the zone of the magnetic cell, which is twice as large as the crystal's primitive cell and folds its bands."]}, "run_times": {"this_calculation": ["PBE single point, 16 runs (spin-polarised): from 5 s (4 atoms, 288 k-points, light settings) to 11 s (4 atoms, 960 k-points) on 4 vCPUs (AMD EPYC), summing to 1.9 min.", "PBE single point, 2 runs (spin-polarised): 9 s (8 atoms, 420 k-points) and 17 s (16 atoms, 100 k-points, light settings) on 16 vCPUs.", "PBE relaxation, 2 runs (spin-polarised): 5 s (4 atoms, 768 k-points, 7 steps) and 8 s (8 atoms, 192 k-points, 6 steps) on 16 vCPUs (AMD EPYC).", "PBE single point with band energies, 3 runs (8 atoms, 420 k-points, spin-polarised): from 13 s (bands at 51 k-points) to 16 s (bands at 23 k-points) on 16 vCPUs, summing to 45 s.", "Together these used 30 vCPU-minutes."]}}